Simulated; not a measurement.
{"material": "amorphous Zr₇₅Ni₁₄Nb₁₁", "family": "amorphous metals", "design": {"base": "Zr", "second": "Nb", "second_percent": 11, "third": "Ni", "third_percent": 14, "fourth": null, "fourth_percent": 0}, "nominal_atomic_percent": {"Nb": 11.0, "Ni": 14.0, "Zr": 75.0}, "method": "One cell of this glass, which learned potentials quenched from the melt and DFT then relaxed. One cell's values scatter about the glass's. So fast a quench leaves more disorder than a real glass has, and the composition may really crystallise or unmix. VASP then calculated the cells in r²SCAN at one k-point, without spin. A cell counts as relaxed if no force is over 0.15 eV/Å. For the moduli, our DFT code relaxed the atoms of this cell further, to a tolerance of 0.01 eV/Å, in r²SCAN at one k-point, at VASP's volume and with spin treated as in VASP. Atoms moved by up to 0.32 Å, so the moduli are of a slightly different structure from the other values'. Our DFT code then relaxed the atoms again under each of six strains, at ±1%. A cell gives no moduli if an atom then moves by over 0.15 Å. One k-point is coarse for a metal, so a finer mesh could move the moduli either way. The moduli are Voigt's averages, an upper bound. Neighbours are counted within the mean of their solid-angle shells, and their means are over the atoms. The mean bond length averages each kind of bond's median. The formation energy is from the elements' crystals and molecules, whose runs had their own cutoff and k-meshes, with no correction.", "check_against_measurements": {"summary": "Against measurements on amorphous metals, this method's mean error, and its root-mean-square error in a change, were: density 3% high and 9% (31 cases); Young's modulus 9% low and 17% (58 cases, and 2 with no value). Over amorphous materials of all sorts, they were 1% high and 2% for 50 bond lengths, and 1% high and 13% for 53 coordination numbers. No formation energy or thermal conductivity was compared. Magnetisations were compared almost only for alloys rich in Fe, Co and Ni. The spins start parallel, so a dilute alloy can keep a moment here and really be no ferromagnet, as Co₄₅Y₅₅ did, with 0.12 T. Moduli for which DFT relaxed the atoms under strain, as here, weren't compared with measurements. In those that were, a learned potential proposed how the atoms shift, which relaxes them less fully, and so gives stiffer values. So this record's method is probably further below measured moduli, on average, than that comparison shows.", "properties": {"density": {"bar": "missed, with an error in a change of 9%, against a bar of 5.5% and 80% for predicting no change", "least_change_taken_as_resolved": "10%"}, "Young's modulus": {"bar": "unchecked", "least_change_taken_as_resolved": "22%"}}}, "atoms_in_the_cell": {"Nb": 10, "Ni": 14, "Zr": 74}, "density_g_per_cm3": 6.917, "youngs_modulus_gpa": 58.758, "mean_coordination": 12.388, "mean_bond_length_angstrom": 3.082, "formation_energy_ev_per_atom": 0.012, "bulk_modulus_gpa": 103.647, "shear_modulus_gpa": 20.903, "failures": [], "structure_from_the_learned_potential": {"cubic_cell_side_angstrom": 12.691, "positions_angstrom": {"Nb": [[4.733, 10.475, 4.159], [9.941, 10.727, 12.546], [3.658, 1.314, 7.227], [11.441, 5.11, 4.1], [2.848, 5.91, 0.602], [9.858, 5.6, 11.558], [2.766, 2.191, 3.179], [12.528, 12.042, 8.093], [9.519, 7.257, 4.162], [4.526, 6.753, 5.22]], "Ni": [[9.029, 11.972, 4.917], [1.378, 9.389, 2.204], [0.947, 5.241, 9.041], [0.803, 0.551, 10.999], [0.793, 3.451, 4.26], [12.049, 11.063, 2.394], [1.194, 11.175, 0.571], [3.92, 0.205, 4.61], [2.179, 12.332, 9.045], [11.579, 1.544, 7.418], [10.453, 8.174, 11.288], [0.815, 7.035, 1.764], [3.436, 7.58, 2.484], [5.767, 11.789, 11.798]], "Zr": [[11.838, 11.651, 4.919], [0.114, 10.72, 10.852], [9.576, 9.933, 2.879], [7.947, 10.03, 11.005], [5.349, 2.25, 4.371], [9.194, 2.234, 8.108], [4.745, 0.33, 1.399], [9.605, 4.719, 6.41], [8.145, 0.149, 0.22], [0.876, 4.126, 1.608], [5.344, 7.33, 0.44], [9.641, 7.117, 8.884], [0.799, 2.104, 8.983], [10.472, 10.023, 9.236], [3.282, 3.988, 5.652], [6.388, 4.413, 6.156], [5.163, 4.804, 11.065], [1.706, 5.987, 4.039], [12.146, 8.413, 3.892], [1.982, 3.947, 11.235], [2.259, 6.845, 7.161], [7.587, 7.114, 6.4], [9.754, 0.247, 2.794], [10.875, 2.21, 5.029], [3.415, 4.102, 8.58], [1.226, 1.19, 5.728], [5.029, 9.184, 10.773], [0.363, 9.511, 6.931], [2.468, 8.904, 4.581], [4.791, 9.138, 6.854], [11.154, 4.382, 9.291], [7.422, 9.898, 5.172], [0.06, 6.165, 11.901], [10.835, 6.139, 1.667], [1.936, 11.82, 3.205], [4.949, 11.708, 9.047], [2.14, 8.612, 12.347], [8.993, 2.7, 11.383], [12.62, 1.379, 2.846], [10.732, 0.354, 10.2], [3.045, 6.734, 10.275], [5.99, 2.234, 8.325], [6.454, 7.856, 3.206], [7.723, 0.075, 9.789], [6.768, 12.319, 3.409], [11.824, 6.805, 6.551], [3.935, 10.004, 1.518], [10.067, 9.283, 6.217], [4.832, 5.155, 2.958], [7.407, 9.578, 8.264], [7.09, 2.409, 1.892], [0.056, 7.693, 9.458], [9.433, 12.127, 7.338], [11.949, 3.02, 11.933], [5.322, 6.469, 8.253], [11.917, 8.999, 0.684], [6.14, 12.357, 6.423], [8.682, 7.888, 0.718], [8.065, 1.866, 5.196], [8.175, 4.86, 3.604], [1.904, 1.241, 0.542], [7.525, 5.001, 0.456], [0.277, 4.117, 6.666], [11.647, 0.113, 0.398], [3.532, 1.51, 10.343], [10.128, 3.111, 1.75], [6.109, 1.884, 11.618], [7.265, 7.121, 10.719], [6.83, 10.217, 1.123], [3.132, 11.522, 11.549], [7.775, 4.659, 9.28], [2.569, 9.58, 9.134], [2.829, 11.422, 6.543], [4.182, 3.299, 0.84]]}}, "structure_relaxed_by_dft": {"cubic_cell_side_angstrom": 12.684, "positions_angstrom": {"Nb": [[4.68, 10.728, 4.185], [9.873, 10.646, 12.523], [3.519, 1.226, 7.401], [11.375, 5.127, 4.02], [2.83, 5.893, 0.55], [9.897, 5.715, 11.536], [2.676, 2.366, 3.13], [12.619, 11.879, 8.14], [9.452, 7.331, 4.063], [4.504, 6.694, 5.203]], "Ni": [[9.058, 11.983, 4.963], [1.38, 9.36, 2.222], [1.031, 5.228, 8.957], [0.803, 0.399, 11.034], [0.673, 3.473, 4.208], [12.07, 10.984, 2.418], [1.201, 11.132, 0.553], [3.749, 0.416, 4.686], [2.244, 12.246, 9.154], [11.676, 1.271, 7.358], [10.345, 8.211, 11.269], [0.75, 7.002, 1.833], [3.336, 7.548, 2.438], [5.823, 11.854, 11.776]], "Zr": [[11.888, 11.602, 4.92], [0.165, 10.545, 10.878], [9.526, 9.948, 2.81], [7.83, 10.27, 10.881], [5.389, 2.175, 4.36], [9.486, 2.349, 8.131], [4.683, 0.424, 1.492], [9.541, 4.826, 6.329], [8.274, 0.267, 0.181], [0.729, 4.148, 1.553], [5.276, 7.428, 0.385], [9.585, 6.985, 8.769], [0.777, 1.968, 9.032], [10.441, 9.91, 9.326], [3.372, 3.837, 5.668], [6.371, 4.344, 6.205], [5.136, 4.8, 11.04], [1.743, 5.89, 4.025], [12.147, 8.405, 3.861], [1.807, 3.954, 11.158], [2.352, 6.785, 7.093], [7.533, 7.155, 6.289], [9.764, 0.21, 2.83], [10.91, 2.222, 5.09], [3.486, 4.04, 8.576], [1.191, 1.165, 5.669], [5.066, 9.1, 10.633], [0.412, 9.421, 6.896], [2.533, 8.886, 4.557], [4.811, 9.115, 6.781], [11.304, 4.441, 9.331], [7.495, 9.941, 5.132], [0.024, 6.176, 11.906], [10.758, 6.099, 1.684], [1.954, 11.833, 3.121], [5.126, 11.767, 9.132], [2.119, 8.557, 12.471], [8.952, 2.903, 11.477], [12.584, 1.364, 2.813], [10.747, 0.275, 10.227], [2.996, 6.75, 10.188], [5.993, 2.17, 8.246], [6.252, 8.012, 3.175], [7.852, 0.384, 9.712], [6.827, 12.372, 3.413], [11.942, 6.694, 6.421], [3.972, 10.027, 1.572], [10.096, 9.149, 6.286], [4.796, 5.17, 2.957], [7.429, 9.57, 8.18], [7.062, 2.492, 1.923], [12.659, 7.58, 9.322], [9.5, 12.095, 7.348], [11.838, 2.946, 11.986], [5.432, 6.464, 8.302], [11.838, 8.927, 0.715], [6.053, 12.291, 6.386], [8.564, 7.923, 0.779], [8.139, 1.91, 5.276], [8.027, 4.998, 3.686], [1.88, 1.324, 0.466], [7.381, 5.131, 0.555], [0.484, 4.031, 6.684], [11.677, 0.001, 0.443], [3.577, 1.505, 10.424], [10.092, 3.085, 1.881], [6.093, 1.867, 11.678], [7.348, 7.105, 10.797], [6.818, 10.33, 1.112], [3.219, 11.436, 11.626], [7.748, 4.559, 9.26], [2.648, 9.63, 9.068], [2.791, 11.395, 6.518], [4.127, 3.365, 0.798]]}}, "run_times": ["tight r²SCAN relaxation in our DFT code, 6 runs (97 to 102 atoms): 53 to 129 s each on 16 vCPUs (AMD EPYC).", "r²SCAN relaxations in our DFT code at a strain of each sign, 17 runs (97 to 102 atoms): 124 to 397 s each on 16 vCPUs (AMD EPYC, Intel Xeon)."]}